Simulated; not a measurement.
{"formula": "Ag6Se2S", "space_group": "P4_2/mnm", "property": "relaxed structure and formation energy", "method": {"name": "r²SCAN", "program": "dft", "known_error": "On compounds other than oxides and halides in our tests, it missed measured formation enthalpies by 0.06 eV per atom and volumes by 1.6% on average. Its competing phases and elements may have used any of our builds. Put on one zero, their energies agreed within 0.13 meV per atom in nine of ten, but about one magnetic run in fifty ended in another state."}, "notes": ["A learned potential took the relaxation's first steps, and DFT finished it. No distortion of lower symmetry was looked for, except any that an order of spins or orbitals brings, so the crystal may be unstable against one.", "The hull is built from a list of measured and predicted phases of these elements, in the same method. Most of those were relaxed by a learned potential and then loosely by DFT, which in a few left the potential's cell as it was.", "In our tests the cohesive energies of 22 transition metals missed by 0.4 eV per atom on average, and a compound carries its elements' errors in proportion.", "A label such as Ag1 counts that element's sites, in the structure's order.", "The formation energy is relative to fcc Ag, trigonal Se and orthorhombic S₈.", "r²SCAN puts Cu's and Ag's filled d levels too high, so such a compound's gap is typically 0.6 to 1.1 eV too narrow, and can close."], "caution": "Some of these results are doubtful; see the notes after them.", "structure": {"cell": {"a": 5.789, "c": 12.507}, "sites": [["Ag", "4f", 0.3261, 0.3261, 0], ["Ag", "8j", 0.2684, 0.2684, 0.3795], ["Se", "4e", 0, 0, 0.2903], ["S", "2a", 0, 0, 0]], "relaxed_in": "r²SCAN", "before_relaxation": {"source": "a calculated one from the Alexandria database", "space_group": "P4_2/mnm", "cell": {"a": 5.859, "c": 12.519}, "sites": [["Ag", "4f", 0.3257, 0.3257, 0], ["Ag", "8j", 0.269, 0.269, 0.3781], ["Se", "4e", 0, 0, 0.2895], ["S", "2a", 0, 0, 0]]}}, "values": {"formation_energy_eV_per_atom": -0.038, "energy_above_hull_meV_per_atom": 92, "cohesive_energy_eV_per_atom": 2.84, "band_gap_eV": 0.42, "gap_is_direct": false, "least_direct_gap_eV": 0.83, "density_g_per_cm3": 6.63, "volume_Å3_per_atom": 23.28, "magnetic_order": "none", "dimensions_of_bonding": 3, "is_polar": false, "nearest_neighbours_Å": {"Ag–S": 2.42, "Ag–Se": 2.46}, "neighbours": {"Ag1": "1 S at 2.67 Å, 5 Ag (1 at 2.85 and 4 at 3.02 Å) and 2 Se at 2.98 Å", "Ag2": "1 S at 2.42 Å, 2 Se at 2.46 and 2.85 Å and 3 Ag (1 at 3.01 and 2 at 3.02 Å)", "Se": "6 Ag (2 at 2.46, 2 at 2.85 and 2 at 2.98 Å, the nearest two 126° apart)", "S": "6 Ag (4 at 2.42 and 2 at 2.67 Å) [SAg₆ octahedron, uneven bonds, angles 77 to 103°]"}, "lowest_mixture_of_other_formulas": [{"formula": "Ag2Se", "space_group": "P2_12_12_1", "share_of_atoms": 0.667, "formation_energy_eV_per_atom": -0.132, "structure_is_from": "the Materials Project"}, {"formula": "Ag2S", "space_group": "Cmcm", "share_of_atoms": 0.333, "formation_energy_eV_per_atom": -0.125, "structure_is_from": "the Materials Project"}], "energy_above_that_mixture_meV_per_atom": 92}, "notes_on_the_results": {"notes": ["With a gap as narrow as this crystal's, r²SCAN can put the wrong valley lowest, as it does in Ge.", "Through its 2 Se and 1 S, each Ag shares an edge with 1 Ag, and corners with 13 Ag (Ag–Se/S–Ag 67 to 180°).", "Another structure of this formula, one from Alexandria in space group C2/c, lies 42 meV per atom below the crystal. That structure has a formation energy of −0.080 eV per atom and 24.0 Å³ per atom, and is listed with 18 atoms in its primitive cell. On its own mesh of k-points, that structure's gap is 1.0 eV in r²SCAN (a full calculation, which looks between those k-points, may find it up to 1 eV narrower, or closed).", "No moments survive from a start with parallel spins.", "The band gap is indirect, from A to Γ. The least direct gap lies at a point near k = (0.05, 0, 0). Here k is in the reciprocal axes of the conventional cell."]}, "run_times": {"relaxation_and_ground_state": ["The learned potential PET-MAD, first guess at the structure, which DFT may not use (18 atoms): 11 s on 4 vCPUs (AMD EPYC).", "r²SCAN single point, 3 runs (18 atoms): from 12 s (100 k-points) to 16 s (128 k-points) on 4 vCPUs (AMD EPYC), summing to 42 s.", "r²SCAN relaxation (18 atoms, 75 k-points, 5 steps): 15 s on 16 vCPUs (Intel Xeon).", "r²SCAN single point with band energies (18 atoms, 64 k-points, bands at 59 k-points): 16 s on 16 vCPUs (Intel Xeon).", "r²SCAN single point with band energies, 2 runs (18 atoms, 64 k-points): 12 s (bands at 6 k-points) and 12 s (bands at 10 k-points) on 4 vCPUs (AMD EPYC).", "Together these used 13 vCPU-minutes."]}}